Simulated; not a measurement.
{"formula": "Sr2Sn3", "space_group": "P4/mbm", "property": "Bader charges", "method": {"name": "r²SCAN, with Bader's analysis of the density", "program": "our DFT code", "known_error": "In our tests on over 100 crystals, our DFT code's and VASP's mean charges of an element differed by 0.01 e in the median, and by about 0.3 e at most, in perchlorates, where our DFT code's match a calculation with all the electrons."}, "notes": ["Sites are numbered by element in the order of the structure's list, and are given only where an element's atoms differ by 0.05 e or more.", "A Bader charge is not an oxidation state: in a salt it's usually smaller, and in an alloy it also counts how the atoms share the space.", "Our own script averages the atoms' charges, and gives any maximum of the density on a bond between two like atoms of a non-metal or metalloid to those atoms.", "Electrons between the atoms, as in an electride, count as an atom's unless the density has a maximum there.", "The values leave out spin–orbit coupling."], "structure": {"cell": {"a": 8.087, "c": 4.973}, "sites": [["Sr", "4g", 0.175, 0.675, 0], ["Sn", "2b", 0, 0, 0.5], ["Sn", "4h", 0.3736, 0.8736, 0.5]], "relaxed_in": "r²SCAN", "starting_structure": "a calculated one from the Alexandria database"}, "values": {"mean_charges_e": {"Sr": 1.35, "Sn": -0.9}, "charges_of_unlike_sites_e": {"Sn1": -0.59, "Sn2": -1.05}, "mean_basin_volumes_Å3": {"Sr": 21.5, "Sn": 39.9}}, "ground_state": {"method": "r²SCAN", "program": "our DFT code", "energy_above_hull_meV_per_atom": 54, "magnetic_order": "none"}, "run_times": {"this_property": ["Our DFT code, r²SCAN single point with Bader charges (10 atoms, 252 k-points): 22 s on 4 vCPUs (AMD EPYC)."]}}